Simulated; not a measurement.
{"material": "amorphous SiO₂/largely crystalline HfO₂ with an oxide layer of 75% Lu and 25% Ho", "family": "dipole layers between amorphous silica and largely crystalline hafnia", "design": {"dopant": "Ho", "codopant": "Lu", "share": 75}, "added_cations_1e14_per_cm2": {"Ho": 1.81, "Lu": 5.44}, "method": "Learned potentials made this structure. NEP89 quenched the two films, and PET-MAD relaxed them, and then, with every mass set to 25 u, melted the middle of the stack at 5000 K, held it at 3200 K for 4.5 ps, cooled it to 1400 K in 9 ps and then to 100 K, and relaxed it. r²SCAN in our DFT code at 500 eV (PAW, Γ point, dipole correction) then relaxed it for up to 12 steps, towards 0.12 eV/Å. Atoms tagged 0 stayed where the potentials put them, and those tagged 2 moved as one body. The undoped stacks' and crystalline oxides' values were calculated beforehand in our DFT code, with the same PAW files. A threshold shift is the vacuum step of a blank, which is the same stack with a layer of HfO₂, less this stack's. The learned potential is poor for open 4f shells, so it melted Y in place of Ho, and only the DFT relaxation tells the two apart. There Ho is trivalent, with its 4f electrons held in the core, so their levels are left out of the gap.", "check_against_measurements": "This method missed its check: for six elements, differences between mean shifts were 0.32 V off, where 0.25 was allowed and predicting no change gives 0.44. That supports a large change's direction, and not its size. The other quantities are unchecked. No measured shift was compared for Ho. No measured shift was compared for Lu.", "limits": "There is no silicon channel, gate metal or fixed charge, and the layer was put at the interface by hand. The potentials have no explicit long-range electrostatics. PET-MAD's energies favour large dipoles more than r²SCAN's do, so it probably exaggerates differences between layers. The slab's free faces can set its gap. The melt's height is fixed by an assumed volume for each oxide, which the added thickness mostly repeats.", "note": "This is one small glass. Its step scatters from glass to glass by 0.6 to 1.2 V, depending on the layer, so only the mean of many is a prediction. A state's shares are as our DFT code divides it among the atoms, and another division would give other shares.", "caution": "Some of these results are doubtful; see the notes after them.", "zero_of_the_shifts": "The blank only adds HfO₂ to HfO₂, which should shift nothing, yet its vacuum step lies 0.26 ± 0.05 V from that of the stack with no layer, for an unknown cause. So the zero of these shifts is unsure by about that much, and those from the blank were mostly more negative than the measured ones. This layer's mean shift is negative from the blank and positive from the stack with no layer, so the calculation doesn't show which way it moves a threshold.", "threshold_shift_of_all_cells_V": {"mean": -0.136, "standard_error": 0.077, "cells": 128, "mean_from_the_stack_with_no_layer": 0.129}, "r2SCAN": {"vacuum_step_hafnia_less_silica_eV": -1.36, "slab_gap_eV": 4.455, "highest_filled_state_shares": {"O": 0.95, "Si": 0.0, "Hf": 0.05, "Lu": 0.01, "Ho": 0.0}, "lowest_empty_state_shares": {"O": 0.41, "Si": 0.0, "Hf": 0.58, "Lu": 0.01, "Ho": 0.0}, "threshold_shift_V": -1.026, "largest_force_left_eV_per_angstrom": 0.302, "dopants": {"Ho": {"effective_coordination_number": 4.86, "oxygen_bond_angstrom": 2.254, "share_of_its_oxygens_on_Si": 0.67, "share_of_its_oxygens_on_Hf": 0.33}, "Lu": {"effective_coordination_number": 5.14, "oxygen_bond_angstrom": 2.169, "share_of_its_oxygens_on_Si": 0.38, "share_of_its_oxygens_on_Hf": 0.62}}, "Si_O_Si_bridges": 41, "oxygens_on_one_Si": 14, "O_O_bonds": 0}, "structure_from_the_learned_potentials": {"cell_angstrom": [10.5, 10.5, 29.0], "elements": "O Si Si Si O O O Si O O O Si Si O Si O Si Si Si O Si O O Si O O O Si Si O O O O O Si O O Si O O Si O O O O Si O O Si O O O O Si O Si O O O Si Si O O Si O O O O O O O O Hf O O Hf O O O O Hf O O Hf Hf O Hf O O O Hf O Hf O O O O O Hf O Hf O O O Hf O O Hf O O Hf Hf O O Hf O O O O Hf Hf O O O O Hf O Hf O O Hf O O O Hf O O O Hf O Hf O O Hf Lu Lu O O Lu O Lu Ho O O Ho O O Lu O Lu O O O O", "tags": "11100011111001000110111001011001110001011000001100101011000001110010000121212211121221122211111221212111221211112122221122111122221211222222112111111111111111111111", "positions_angstrom": [[3.693, 5.282, 12.377], [4.345, 4.17, 11.392], [6.388, 7.403, 9.048], [1.159, 3.825, 5.874], [6.919, 7.622, 5.889], [6.469, 1.469, 6.111], [10.468, 4.154, 9.811], [9.36, 3.486, 10.752], [1.146, 8.644, 12.602], [10.448, 5.131, 16.604], [3.342, 8.708, 10.999], [8.874, 3.632, 6.199], [10.361, 4.846, 8.374], [7.011, 9.077, 13.299], [3.841, 4.795, 5.677], [1.033, 4.197, 7.46], [7.846, 0.888, 6.788], [8.206, 1.156, 9.842], [4.314, 9.526, 9.972], [4.77, 3.497, 5.278], [7.101, 5.519, 11.463], [9.795, 0.856, 9.907], [10.345, 5.8, 14.174], [8.081, 8.376, 6.773], [1.217, 0.791, 8.11], [2.752, 7.43, 15.141], [1.856, 8.238, 7.291], [4.539, 0.875, 14.918], [0.459, 10.49, 9.267], [8.982, 2.022, 6.492], [10.392, 9.069, 8.743], [4.379, 9.822, 15.196], [8.2, 7.543, 14.963], [8.556, 4.755, 11.475], [2.26, 1.358, 7.008], [3.602, 4.779, 7.276], [3.718, 9.927, 8.501], [0.671, 4.828, 15.173], [2.317, 4.683, 5.085], [8.201, 2.792, 9.889], [4.15, 1.126, 12.1], [7.567, 8.204, 8.332], [1.594, 2.268, 5.859], [10.159, 4.002, 5.247], [4.715, 6.122, 5.356], [6.066, 3.047, 6.161], [5.964, 4.382, 11.576], [5.545, 8.527, 9.813], [0.318, 7.854, 7.767], [0.245, 6.421, 8.54], [1.468, 10.298, 10.482], [8.157, 9.908, 6.232], [2.749, 0.339, 12.541], [4.162, 3.597, 8.219], [9.984, 2.779, 12.062], [6.941, 7.611, 13.892], [7.372, 3.883, 5.637], [3.384, 2.216, 7.82], [7.768, 0.681, 8.374], [3.17, 9.232, 7.124], [5.41, 7.195, 6.366], [4.053, 4.086, 9.774], [6.951, 6.353, 10.118], [2.105, 9.483, 11.706], [5.585, 6.609, 7.881], [2.811, 0.039, 6.231], [4.663, 0.425, 10.743], [9.612, 7.793, 6.646], [8.996, 4.578, 7.522], [4.389, 8.449, 6.434], [5.712, 3.369, 7.733], [7.318, 6.393, 12.797], [4.188, 10.357, 23.486], [1.854, 6.803, 18.222], [5.66, 10.358, 22.101], [2.99, 10.385, 19.702], [2.896, 8.614, 23.859], [8.181, 6.856, 21.907], [9.504, 8.824, 19.676], [5.197, 1.011, 13.377], [2.792, 9.123, 16.1], [8.184, 3.357, 21.908], [9.807, 6.582, 18.597], [4.188, 3.357, 23.489], [6.772, 5.11, 22.393], [1.954, 9.742, 17.917], [0.805, 5.025, 18.541], [5.656, 6.858, 22.099], [0.089, 1.607, 23.91], [0.089, 8.608, 23.912], [5.738, 1.474, 18.34], [7.699, 2.687, 14.132], [3.233, 3.311, 19.781], [7.387, 7.3, 18.052], [4.751, 3.317, 17.888], [2.935, 10.358, 21.901], [5.336, 8.606, 23.914], [4.342, 8.793, 20.033], [9.44, 3.357, 23.49], [1.713, 8.686, 20.25], [1.522, 5.112, 22.387], [1.906, 1.577, 20.261], [2.111, 3.559, 18.031], [7.269, 2.922, 17.982], [1.526, 1.609, 22.386], [0.404, 6.86, 22.096], [5.509, 7.116, 14.435], [6.776, 1.607, 22.394], [3.117, 1.691, 14.949], [7.071, 10.336, 18.232], [3.894, 5.988, 14.297], [8.316, 7.02, 19.855], [5.66, 3.358, 22.102], [6.98, 8.566, 20.267], [1.524, 8.61, 22.385], [0.409, 10.359, 22.096], [0.087, 5.109, 23.912], [5.334, 5.109, 23.915], [2.278, 4.855, 15.208], [5.692, 8.722, 18.583], [9.438, 6.858, 23.489], [8.186, 10.351, 21.909], [4.337, 1.562, 19.769], [4.476, 10.27, 17.947], [6.905, 1.553, 20.247], [8.317, 10.446, 19.823], [2.933, 3.36, 21.905], [9.443, 10.355, 23.488], [8.147, 5.11, 23.863], [8.149, 1.61, 23.864], [0.6, 8.347, 18.494], [2.893, 5.114, 23.858], [4.855, 4.474, 15.258], [7.271, 5.2, 20.04], [6.774, 8.608, 22.392], [2.929, 6.867, 21.903], [0.408, 3.36, 22.097], [2.897, 1.61, 23.858], [4.185, 6.86, 23.487], [5.337, 1.607, 23.915], [8.81, 6.631, 16.679], [9.438, 1.463, 19.499], [8.147, 8.607, 23.865], [8.339, 3.108, 19.722], [3.342, 6.831, 19.794], [3.352, 3.329, 16.287], [4.77, 7.032, 18.041], [7.495, 5.171, 16.474], [5.91, 5.222, 18.315], [1.859, 5.033, 20.277], [7.645, 0.56, 13.158], [0.936, 1.272, 13.878], [3.869, 2.695, 11.926], [9.636, 0.102, 13.771], [10.342, 8.564, 14.347], [10.294, 8.173, 16.572], [0.28, 3.281, 14.712], [9.115, 4.075, 13.511], [4.44, 4.958, 19.867], [6.676, 3.391, 15.793], [5.499, 1.574, 16.031], [7.475, 0.601, 11.121], [9.865, 4.222, 19.521], [1.408, 10.011, 15.095]]}, "structure_after_r2SCAN": {"cell_angstrom": [10.5, 10.5, 29.0], "elements": "O Si Si Si O O O Si O O O Si Si O Si O Si Si Si O Si O O Si O O O Si Si O O O O O Si O O Si O O Si O O O O Si O O Si O O O O Si O Si O O O Si Si O O Si O O O O O O O O Hf O O Hf O O O O Hf O O Hf Hf O Hf O O O Hf O Hf O O O O O Hf O Hf O O O Hf O O Hf O O Hf Hf O O Hf O O O O Hf Hf O O O O Hf O Hf O O Hf O O O Hf O O O Hf O Hf O O Hf Lu Lu O O Lu O Lu Ho O O Ho O O Lu O Lu O O O O", "tags": "11100011111001000110111001011001110001011000001100101011000001110010000121212211121221122211111221212111221211112122221122111122221211222222112111111111111111111111", "positions_angstrom": [[3.752, 5.119, 12.532], [4.336, 4.089, 11.407], [6.416, 7.361, 9.049], [1.159, 3.825, 5.874], [6.919, 7.622, 5.889], [6.469, 1.469, 6.111], [10.372, 4.161, 9.822], [9.307, 3.459, 10.807], [1.139, 8.553, 12.603], [10.406, 4.672, 16.555], [3.287, 8.628, 10.923], [8.874, 3.632, 6.199], [10.361, 4.846, 8.374], [6.718, 8.963, 13.462], [3.841, 4.795, 5.677], [1.033, 4.197, 7.46], [7.846, 0.888, 6.788], [8.196, 1.131, 9.846], [4.309, 9.454, 9.953], [4.77, 3.497, 5.278], [7.063, 5.468, 11.438], [9.796, 0.903, 9.856], [10.309, 5.584, 14.214], [8.081, 8.376, 6.773], [1.217, 0.791, 8.11], [2.732, 7.122, 15.257], [1.856, 8.238, 7.291], [4.435, 0.545, 14.816], [0.445, 10.494, 9.259], [8.982, 2.022, 6.492], [10.392, 9.069, 8.743], [4.155, 9.501, 14.927], [8.133, 7.367, 14.917], [8.508, 4.706, 11.6], [2.26, 1.358, 7.008], [3.602, 4.779, 7.276], [3.718, 9.927, 8.501], [0.633, 4.517, 15.107], [2.317, 4.683, 5.085], [8.116, 2.759, 9.972], [4.093, 1.038, 12.07], [7.567, 8.204, 8.332], [1.594, 2.268, 5.859], [10.159, 4.002, 5.247], [4.715, 6.122, 5.356], [6.066, 3.047, 6.161], [5.953, 4.297, 11.521], [5.537, 8.444, 9.837], [0.318, 7.854, 7.767], [0.245, 6.421, 8.54], [1.408, 10.261, 10.5], [8.157, 9.908, 6.232], [2.702, 0.24, 12.511], [4.162, 3.597, 8.219], [9.905, 2.666, 12.06], [6.807, 7.468, 13.95], [7.372, 3.883, 5.637], [3.384, 2.216, 7.82], [7.768, 0.681, 8.374], [3.17, 9.232, 7.124], [5.41, 7.195, 6.366], [4.016, 4.077, 9.785], [7.013, 6.252, 10.044], [2.069, 9.387, 11.668], [5.585, 6.609, 7.881], [2.811, 0.039, 6.231], [4.651, 0.34, 10.737], [9.612, 7.793, 6.646], [8.996, 4.578, 7.522], [4.389, 8.449, 6.434], [5.712, 3.369, 7.733], [7.084, 6.434, 12.7], [3.902, 9.657, 23.423], [1.591, 6.139, 18.24], [5.374, 9.658, 22.038], [2.71, 9.696, 19.692], [2.609, 7.914, 23.795], [7.894, 6.156, 21.844], [9.232, 8.184, 19.557], [5.12, 0.883, 13.346], [2.732, 8.858, 16.114], [7.898, 2.657, 21.845], [9.575, 6.031, 18.439], [3.902, 2.658, 23.426], [6.486, 4.41, 22.329], [1.706, 9.198, 17.932], [0.487, 4.422, 18.536], [5.369, 6.158, 22.036], [-0.197, 0.907, 23.846], [-0.198, 7.909, 23.848], [5.464, 0.796, 18.229], [7.612, 2.223, 14.088], [2.886, 2.576, 19.702], [7.148, 6.418, 17.864], [4.325, 2.572, 17.998], [2.649, 9.658, 21.837], [5.05, 7.906, 23.851], [4.115, 8.163, 19.898], [9.154, 2.657, 23.426], [1.457, 7.996, 20.21], [1.236, 4.412, 22.324], [1.612, 0.902, 20.204], [1.744, 2.924, 17.978], [6.928, 2.533, 17.927], [1.239, 0.909, 22.322], [0.118, 6.161, 22.033], [5.5, 6.839, 14.647], [6.489, 0.908, 22.331], [3.025, 1.386, 14.919], [6.815, 9.669, 18.175], [3.907, 5.697, 14.494], [8.056, 6.245, 19.724], [5.374, 2.658, 22.039], [6.737, 7.811, 20.142], [1.238, 7.91, 22.321], [0.123, 9.659, 22.032], [-0.199, 4.409, 23.848], [5.047, 4.409, 23.852], [2.238, 4.56, 15.188], [5.468, 7.992, 18.462], [9.152, 6.158, 23.425], [7.9, 9.652, 21.845], [4.052, 0.773, 19.655], [4.276, 9.534, 17.666], [6.616, 0.916, 20.145], [8.063, 9.79, 19.752], [2.647, 2.66, 21.841], [9.157, 9.655, 23.425], [7.86, 4.41, 23.799], [7.863, 0.91, 23.8], [0.377, 7.732, 18.423], [2.607, 4.414, 23.795], [4.804, 4.194, 15.655], [6.869, 4.526, 20.069], [6.488, 7.908, 22.329], [2.642, 6.167, 21.839], [0.122, 2.66, 22.033], [2.61, 0.911, 23.794], [3.899, 6.16, 23.424], [5.051, 0.908, 23.851], [8.748, 6.134, 16.443], [9.117, 0.874, 19.382], [7.86, 7.907, 23.802], [8.032, 2.5, 19.695], [3.071, 6.19, 19.758], [3.105, 2.945, 16.299], [4.506, 6.309, 18.045], [7.918, 4.579, 15.492], [5.485, 4.445, 18.39], [1.54, 4.313, 20.236], [7.608, 0.287, 13.087], [0.839, 0.937, 13.861], [3.846, 2.605, 11.885], [9.562, -0.242, 13.727], [10.309, 8.267, 14.318], [10.197, 7.647, 16.484], [0.268, 2.982, 14.617], [8.922, 3.826, 13.646], [4.076, 4.261, 19.887], [6.606, 2.95, 15.738], [5.399, 1.099, 16.01], [7.485, 0.406, 11.045], [9.396, 3.851, 19.547], [1.259, 9.735, 15.171]]}, "notes_on_the_results": {"known_limit": "Where our DFT code holds a lanthanide's 4f shell in the core, it uses pslibrary's PAW files with an added f projector. That projector was set by agreement with VASP, so a repeat in VASP isn't wholly independent. "}, "run_times": ["melt and quench of 2 cells with the learned potential PET-MAD, 64 runs (164 atoms): 2,231 to 6,120 s each on 4 vCPUs (AMD EPYC, Intel Xeon).", "r²SCAN relaxation in our DFT code, 128 runs (164 atoms): 119 to 1,340 s each on 16 vCPUs (AMD EPYC, Intel Xeon).", "HSE06 single point in our DFT code, 4 runs (164 atoms): 562 to 1,025 s each on 16 vCPUs (AMD EPYC, Intel Xeon)."]}